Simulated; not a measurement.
{"formula": "Rb3PuF7", "space_group": "Cm", "property": "orbital make-up of the electronic states", "method": {"name": "r²SCAN+U (U = 1 eV on Pu), with Löwdin's projections of the states", "program": "dft", "known_error": "We haven't tested it with a U on an f shell, and without a U another choice of orbitals often changes a share by 10 to 60% of itself, and typically moves a centre by 0.1 eV, or by 0.3 for an early metal's d and 0.7 for a metal's p."}, "notes": ["The DFT code projects the states on free atoms' orbitals, made orthogonal by Löwdin's method, and our own script averages over energy, so counts and shares are approximate.", "A shell's centre is the mean energy of the middle 80% of its filled states, over all its element's atoms, and its marks are the means around their 10% and 90% points. Its count includes its share of the bonds, so a formally empty shell has one too.", "What a shell has below the lowest energy that is counted, as in the 2s bands of N, O and F, is left out, so its count can be short.", "Energies are from the valence-band top, and states are counted down to −12 eV, or −17 for Rb 4p. A shell may have gaps between its marks, so its centre is a mean and needn't be a level. Weight in a distant band can pull a mark far out, and the centre too.", "The U lowers the filled states of the shell that it acts on and raises the empty ones, so these figures depend on its size.", "In reality the 5f states of Pu are much changed by spin–orbit coupling and by correlation, which are left out, so their figures are only a rough guide.", "The shares of the highest filled and the lowest empty state are means over any states that are degenerate with them. Those within 0.3 eV can differ, since a flatter band nearby can outweigh that state.", "The rest of the states lies in shells that aren't named, such as most elements' outer s, or in no orbital, as between the atoms. Most metals' empty p shells aren't projected on, so their neighbours' counts and shares take in part of that weight.", "The d shell of Pu is wide enough to take in part of the neighbours' states, so its weight in the filled states can be too high.", "These states are calculated without spin–orbit coupling, which would split Rb 4p.", "The remaining notes are on the crystal's structure and ground state.", "With spin–orbit coupling a gap in r²SCAN+U is usually too narrow, so it needn't be nearer the real one than the gap without.", "r²SCAN+U can choose the wrong magnetic order, or give one to a crystal that really has none."], "caution": "The crystal's structure or ground state is in some doubt; see the notes after the results.", "structure": {"cell": {"a": 9.001, "b": 8.609, "c": 7.395, "beta": 125.09}, "sites": [["Rb", "2a", 0, 0, 0], ["Rb", "4b", 0.0018, 0.265, 0.5155], ["Pu", "2a", 0.4575, 0, 0.9824], ["F", "2a", 0.1517, 0, 0.7632], ["F", "2a", 0.3699, 0, 0.2093], ["F", "2a", 0.6309, 0, 0.8573], ["F", "4b", 0.1233, 0.3143, 0.2246], ["F", "4b", 0.3748, 0.214, 0.7781]], "relaxed_in": "r²SCAN+U (U = 1 eV on Pu)", "starting_structure": "a calculated one from the Alexandria database"}, "values": {"filled_shells": {"Rb 4p": {"electrons_per_atom": 6.0, "centre_eV": -8.02, "lower_mark_eV": -8.2, "upper_mark_eV": -7.8}, "Pu 6d": {"electrons_per_atom": 1.1, "centre_eV": -3.11, "lower_mark_eV": -4.2, "upper_mark_eV": -2.7}, "Pu 5f": {"electrons_per_atom": 4.6, "centre_eV": -0.86, "lower_mark_eV": -2.8, "upper_mark_eV": 0.0}, "F 2p": {"electrons_per_atom": 5.6, "centre_eV": -2.27, "lower_mark_eV": -3.3, "upper_mark_eV": -1.5}}, "shares_within_0.3_eV_of_the_valence_band_top_percent": {"Pu 5f": 73, "F 2p": 25, "the rest": 3}, "shares_within_0.3_eV_of_the_conduction_band_bottom_percent": {"Pu 5f": 91, "F 2p": 7, "the rest": 2}, "shares_of_the_highest_filled_state_percent": {"Pu 5f": 67, "F 2p": 30, "the rest": 3}, "shares_of_the_lowest_empty_state_percent": {"Pu 5f": 92, "F 2p": 6, "the rest": 2}, "other_spins_edge_below_the_valence_band_top_eV": 1.33, "other_spins_edge_above_the_conduction_band_bottom_eV": 1.02, "top_and_bottom_have_opposite_spins": false}, "ground_state": {"method": "r²SCAN+U", "program": "dft", "energy_above_hull_meV_per_atom": 3, "magnetic_order": "ferromagnetic", "kind_of_order_is_decided_in_this_method": false}, "notes_on_the_results": {"notes": ["The highest energy at which Rb 4p holds most of the states is −7.83 eV, and the next band begins 4.35 eV above that.", "The remaining notes are on the crystal's structure and ground state.", "The ground state's moments on plutonium are the spins alone, without the orbital moments that spin–orbit coupling brings. The real moments on plutonium, and their order, may be quite different, or they may vanish.", "The magnetic order is undecided, since the lowest states are too close to rank with confidence.", "The electrons with a U may settle in several states, and this is the lowest that a search found in this cell."]}, "run_times": {"this_property": ["r²SCAN+U single point with density of states (11 atoms, 100 k-points, 900-point k-mesh for the density of states, spin-polarised): 55 s on 16 vCPUs (AMD EPYC)."]}}